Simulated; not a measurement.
{"formula": "Tl2SnGeCl6", "space_group": "Cm", "property": "effective masses", "method": {"name": "r²SCAN+rVV10 without spin–orbit coupling or phonons, as the bare bands' conductivity masses, averaged over each edge's carriers at 300 K", "program": "The DFT code and BoltzTraP2 26.3.1", "known_error": "Without spin–orbit coupling, masses in compounds of Tl, Pb, Bi, Po or At can be far off, and in our tests on two lead chalcogenides were about four times the measured ones or more."}, "notes": ["A carrier's mass is the harmonic mean over directions.", "The distance to the next band is the least at one k-point, among the states within 0.1 eV of the edge.", "Spin–orbit coupling on its heavy atoms can change the masses markedly.", "Coordinates of k are in the reciprocal axes of the conventional cell.", "The remaining notes are on the crystal's structure and ground state.", "Without spin–orbit coupling, the gap in r²SCAN+rVV10 of a halide of Tl or Pb is typically about 10% too narrow.", "With spin–orbit coupling a gap in r²SCAN+rVV10 is usually too narrow, so it needn't be nearer the real one than the gap without."], "caution": "The crystal's structure or ground state is in some doubt; see the notes after the results.", "values": {"electron_mass_mₑ": 1.2, "electron_masses_by_direction_mₑ": {"at 20° from a": 0.66, "at 20° from the normal to the ab plane": 1.7, "along b": 2.4}, "electron_density_of_states_mass_mₑ": 1.3, "effective_density_of_conduction_states_at_300_K_per_cm3": 3.9e+19, "conduction_bottom_at": "zone-boundary point k = (1, 0, 0)", "distance_to_the_next_conduction_band_eV": 0.32, "hole_mass_mₑ": 1.3, "hole_masses_by_direction_mₑ": {"at 7° from c": 0.7, "along b": 1.2, "at 7° from the normal to the bc plane": 8.0}, "hole_density_of_states_mass_mₑ": 2.5, "effective_density_of_valence_states_at_300_K_per_cm3": 9.9e+19, "valence_top_at": "near k = (0.6, 0, −0.01)", "distance_to_the_next_valence_band_eV": 0.68}, "structure": {"cell": {"a": 15.984, "b": 7.373, "c": 8.105, "beta": 139.68}, "sites": [["Tl", "2a", 0, 0, 0], ["Tl", "2a", 0.4734, 0, 0.5469], ["Sn", "2a", 0.6988, 0, 0.3197], ["Ge", "2a", 0.185, 0, 0.767], ["Cl", "2a", -0.0245, 0, 0.5573], ["Cl", "2a", 0.4542, 0, -0.0823], ["Cl", "4b", 0.1283, 0.2379, 0.4982], ["Cl", "4b", 0.2, 0.2419, 0.1105]], "relaxed_in": "r²SCAN+rVV10", "starting_structure": "a calculated one from the Alexandria database"}, "ground_state": {"method": "r²SCAN+rVV10", "program": "dft", "energy_above_hull_meV_per_atom": 65, "magnetic_order": "none"}, "notes_on_the_results": {"notes": ["The remaining notes are on the crystal's structure and ground state.", "The crystal's relaxation moved far from the starting structure."]}, "run_times": {"this_property": ["r²SCAN+rVV10 single point with band energies, 5 runs (10 atoms, 30 k-points): from 11 s (bands at 57 k-points) to 47 s (bands at 295 k-points) on 16 vCPUs (Intel Xeon), summing to 2.8 min.", "r²SCAN+rVV10 single point with band energies (10 atoms, 30 k-points, bands at 1 k-point): 13 s on 4 vCPUs (Intel Xeon).", "BoltzTraP2, band interpolation and Boltzmann transport (10 atoms, 4 bands, 579 irreducible k-points): 6 s on 4 vCPUs (AMD EPYC).", "Together these used 46 vCPU-minutes."]}}